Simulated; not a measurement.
{"formula": "Rb2NaCeBr6", "space_group": "P2_1/c", "property": "electric field gradients and quadrupole couplings", "method": {"name": "r²SCAN+U (U = 1 eV on Ce)", "program": "dft", "known_error": "In our tests on 74 crystals, none a known magnet or with a U, 83 quadrupole couplings lay typically 10% from the measured ones, but small ones can be far off, and in four salts with nearly degenerate d orbitals Fe's Mössbauer splittings were mostly 1.6 to 3 times too large."}, "notes": ["The gradients are for atoms at rest. Vzz is the tensor's principal value of largest size. A coupling is the size of eQVzz/h, for the isotope's tabulated quadrupole moment Q (Stone, IAEA, INDC(NDS)-0833, 2021). A site's number counts its element's sites in the structure's order.", "Spin–orbit coupling is left out, which can move the gradients at and beside Ce. In our tests it moved some heavy elements' by next to nothing, and Bi's in Bi₂Se₃ by over half.", "The gradients are those of the magnetic state, whose order, uneven filling of the orbitals or slight distortion can give a site a gradient or an asymmetry that the structure's symmetry forbids. Where it makes a site's atoms differ, the largest is given. An NQR line leaves out the hyperfine field of that order, which would split it.", "The remaining notes are on the crystal's structure and ground state.", "In our tests on UO₂, CeO₂ and CeF₃, the gap in r²SCAN+U was about 1 to 3 eV too narrow (against the measured gaps in Chen and Kaltsoyannis, J. Phys. Chem. C 126, 11426, 2022; Lukens et al., Chemical Science, 2023; and Itoh et al., Journal of Luminescence, 2009).", "r²SCAN+U can choose the wrong magnetic order, or give one to a crystal that really has none."], "caution": "Some of these results are doubtful; see the notes after them.", "values": {"sites": {"Rb": {"Vzz_1e21_V_per_m2": -1.22, "asymmetry": 0.2, "isotope": "87Rb", "quadrupole_coupling_size_MHz": 3.93, "highest_NQR_line_MHz": 1.98}, "Na": {"Vzz_1e21_V_per_m2": -0.134, "asymmetry": 0.87, "isotope": "23Na", "quadrupole_coupling_size_MHz": 0.337, "highest_NQR_line_MHz": 0.189}, "Ce": {"Vzz_1e21_V_per_m2": null}, "Br1": {"Vzz_1e21_V_per_m2": 6.37, "asymmetry": 0.27, "Vzz_axis": "towards a neighbouring Ce", "isotope": "79Br", "quadrupole_coupling_size_MHz": 47.5, "highest_NQR_line_MHz": 24.1}, "Br2": {"Vzz_1e21_V_per_m2": 7.06, "asymmetry": 0.32, "Vzz_axis": "towards a neighbouring Ce", "isotope": "79Br", "quadrupole_coupling_size_MHz": 52.7, "highest_NQR_line_MHz": 26.8}, "Br3": {"Vzz_1e21_V_per_m2": 6.68, "asymmetry": 0.38, "Vzz_axis": "towards a neighbouring Ce", "isotope": "79Br", "quadrupole_coupling_size_MHz": 49.9, "highest_NQR_line_MHz": 25.5}}}, "structure": {"cell": {"a": 7.828, "b": 8.238, "c": 13.672, "beta": 124.34}, "sites": [["Rb", "4e", 0.2254, 0.0718, 0.7489], ["Na", "2a", 0, 0, 0], ["Ce", "2d", 0.5, 0, 0.5], ["Br", "4e", 0.1515, 0.1965, 0.4538], ["Br", "4e", 0.2612, 0.7035, 0.4542], ["Br", "4e", 0.3416, 0.0203, 0.2502]], "relaxed_in": "r²SCAN+U (U = 1 eV on Ce)", "starting_structure": "a calculated one from the Alexandria database"}, "ground_state": {"method": "r²SCAN+U", "program": "dft", "energy_above_hull_meV_per_atom": 15, "magnetic_order": "ferromagnetic", "kind_of_order_is_decided_in_this_method": false}, "notes_on_the_results": {"notes": ["In 10²¹ V/m², Vzz comes out as +0.88 (asymmetry 0.95) at Ce. That isn't given as a value, since the f shell may be partly filled, and this calculation can't be relied on for which of its orbitals are filled.", "By Löwdin's projections, Br1's p orbital along the axis of Vzz holds 1.80 electrons, and the two across it 1.90 each on average; Br2's p orbital along the axis of Vzz holds 1.79 electrons, and the two across it 1.90 each on average; Br3's p orbital along the axis of Vzz holds 1.79 electrons, and the two across it 1.90 each on average. These counts move charge from anions to cations, so they compare only between sites with like neighbours, and to about 0.03 electron. In our tests an imbalance of under 0.2 electron followed the gradient poorly.", "Where the asymmetry is near 1, Vzz's sign and axis say little.", "The remaining notes are on the crystal's structure and ground state.", "The magnetic order is undecided, since the lowest states are too close to rank with confidence. The spins lie 7.8 Å or more apart and hardly couple, so they would be paramagnetic at all but the lowest temperatures.", "The electrons with a U may settle in several states, and this is the lowest that a search found in this cell."]}, "run_times": {"this_property": ["r²SCAN+U single point with electric field gradients (20 atoms, 60 k-points, spin-polarised): 67 s on 16 vCPUs (Intel Xeon).", "r²SCAN+U single point (20 atoms, 60 k-points, spin-polarised): 75 s on 16 vCPUs (Intel Xeon).", "Together these used 38 vCPU-minutes."]}}